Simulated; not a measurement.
{"material": "β-In₀.₂₅Ga₁.₇₅O₃/β-Ga₂O₃ on β-Ga₂O₃(−201)", "family": "junctions of β-Ga₂O₃'s alloys", "design": {"substrate": "beta-Ga2O3", "face": "-201", "first": "beta-In0.25Ga1.75O3", "second": "beta-Ga2O3"}, "junction": "β-In₀.₂₅Ga₁.₇₅O₃/β-Ga₂O₃ on β-Ga₂O₃(−201)", "structure": "β-gallia", "substrate": "β-Ga₂O₃", "face": "(−201)", "method": {"program": "dft", "version": "0.2.0 for most permittivities and relaxations of superlattices", "settings": "PAW at 520 eV. Each layer is relaxed in r²SCAN as a strained bulk crystal. Its band edges are those of a dielectric-dependent hybrid, which is PBE0 with its share of exact exchange set once to the inverse of the layer's electronic permittivity in r²SCAN. r²SCAN adds the shifts from a finer k-mesh and from spin–orbit coupling. The potentials at the atoms of an r²SCAN superlattice line up the two layers, whose middles are held while the interfaces relax, and the barriers are the mean of its two interfaces'."}, "check_against_measurements": {"summary": "The barrier for electrons was compared with 10 measured junctions of β-(Al,Ga)₂O₃ on β-Ga₂O₃ (Bhuiyan et al., 2020, 2021 and 2023; Wakabayashi et al., 2018), each a valence offset from photoemission plus measured gaps, with up to 52% Al, which was rounded to eighths. Its mean error was 0.07 eV in a value and 0.12 eV in a change between two junctions, but nine of the ten come from one laboratory and are uncertain by 0.15 to 0.2 eV, and four are on (100), which isn't offered here since its calculated value depends by up to 0.2 eV on where the alloy's cell is cut. The barrier for holes, on which the type of alignment rests, failed its check, and the face's effect, alloys with In or more Al, other substrates and the gaps are unchecked.", "properties": {"barrier for electrons": {"bar": "met", "least_change_taken_as_resolved": "0.2 eV"}}, "failed": {"barrier for holes": "an error in a change of 0.133 eV, against a bar of 0.06 and 0.125 for predicting no change"}}, "warnings": "An alloy is one small ordered cell, the interfaces are undoped, and the atoms don't vibrate. Whether a layer could be grown, or would relax its strain, separate or take another structure, is untested.", "definitions": "The barrier for electrons is the second layer's conduction edge less the first's, and that for holes is the first's valence edge less the second's. Of the four methods, the last is the result, and the only one that the check against measurements speaks of. The substrate only sets the lattice in the plane. Strain is positive under tension, against a lattice that in an alloy is interpolated linearly between calculated ones.", "barriers_from_the_first_layer_into_the_second_eV": {"r²SCAN": {"electrons": 0.013, "holes": 0.141}, "HSE06": {"electrons": 0.026, "holes": 0.136}, "dielectric-dependent hybrid": {"electrons": 0.035, "holes": 0.144}, "that hybrid with spin–orbit coupling": {"electrons": 0.035, "holes": 0.145}}, "calculated_alignment": "between straddling and staggered, as one barrier is under 0.1 eV", "layers": [{"material": "β-In₀.₂₅Ga₁.₇₅O₃", "is_an_ordered_model_of_an_alloy": true, "strains_along_the_cell_vectors_in_the_plane_percent": [-1.73, -1.52], "principal_strains_in_the_plane_percent": [-1.73, -1.52], "strain_along_the_growth_percent": 1.47, "mean_bonds_A": {"In–O": 2.131, "Ga–O": 1.998, "Ga–O in tetrahedra": 1.841}, "electronic_permittivity_r2scan": 3.8, "share_of_exact_exchange": 0.263, "orbitals_of_the_edges_r2scan": {"valence": {"O 2p": 0.982, "Ga 4p": 0.005, "Ga 3d": 0.007}, "conduction": {"O 2s": 0.312, "O 2p": 0.015, "In 5s": 0.106, "Ga 4s": 0.551, "Ga 4p": 0.015}}, "gap_eV": {"r²SCAN": 2.869, "HSE06": 4.012, "dielectric-dependent hybrid": 4.871, "that hybrid with spin–orbit coupling": 4.871}, "structure_before_relaxing_A": {"symbols": ["O", "O", "O", "O", "O", "O", "O", "O", "O", "O", "O", "O", "In", "Ga", "Ga", "Ga", "Ga", "Ga", "Ga", "Ga"], "cell": [[14.736743, 0.0, 0.0], [0.0, 3.039, 0.0], [3.49554, 0.0, 4.776452]], "positions": [[3.307989, 0.0, 1.03649], [10.67636, 1.5195, 1.03649], [13.0742, 0.0, 1.050819], [5.705828, 1.5195, 1.050819], [8.235743, 0.0, 1.26576], [15.604115, 1.5195, 1.26576], [9.99654, 0.0, 3.510692], [2.628169, 1.5195, 3.510692], [5.158084, 0.0, 3.725632], [12.526455, 1.5195, 3.725632], [14.924294, 0.0, 3.739962], [7.555923, 1.5195, 3.739962], [5.031466, 0.0, 0.028659], [12.399838, 1.5195, 0.028659], [13.200817, 0.0, 4.747793], [5.832445, 1.5195, 4.747793], [14.756219, 0.0, 1.838934], [7.387848, 1.5195, 1.838934], [3.476064, 0.0, 2.937518], [10.844436, 1.5195, 2.937518]]}, "structure_after_relaxing_A": {"symbols": ["O", "O", "O", "O", "O", "O", "O", "O", "O", "O", "O", "O", "In", "Ga", "Ga", "Ga", "Ga", "Ga", "Ga", "Ga"], "cell": [[14.736743, 0.0, 0.0], [0.0, 3.039, 0.0], [3.434852, 0.0, 4.799467]], "positions": [[3.158872, 0.0, 1.077768], [10.693523, 1.5195, 0.992275], [13.031119, 0.0, 1.060572], [5.746108, 1.5195, 1.242337], [8.277822, -0.0, 1.256624], [15.507452, 1.5195, 1.295759], [10.113248, -0.0, 3.423525], [2.555837, 1.5195, 3.535228], [5.003913, 0.0, 3.806864], [12.551411, 1.5195, 3.733213], [14.893311, -0.0, 3.752613], [7.410018, 1.5195, 3.72015], [5.070134, -0.0, 0.001222], [12.417858, 1.5195, -0.011127], [13.17319, 0.0, 4.773015], [5.647355, 1.5195, 4.807818], [14.676385, 0.0, 1.891449], [7.440433, 1.5195, 1.869412], [3.389092, -0.0, 2.931362], [10.958874, 1.5195, 2.834595]]}}, {"material": "β-Ga₂O₃", "is_an_ordered_model_of_an_alloy": false, "strains_along_the_cell_vectors_in_the_plane_percent": [0.0, 0.0], "principal_strains_in_the_plane_percent": [0.0, 0.0], "strain_along_the_growth_percent": -0.01, "mean_bonds_A": {"Ga–O": 1.998, "Ga–O in tetrahedra": 1.844}, "electronic_permittivity_r2scan": 3.77, "share_of_exact_exchange": 0.265, "orbitals_of_the_edges_r2scan": {"valence": {"O 2p": 0.986, "Ga 4p": 0.005, "Ga 3d": 0.007}, "conduction": {"O 2s": 0.318, "O 2p": 0.009, "Ga 4s": 0.66, "Ga 4p": 0.012}}, "gap_eV": {"r²SCAN": 3.023, "HSE06": 4.173, "dielectric-dependent hybrid": 5.05, "that hybrid with spin–orbit coupling": 5.05}, "structure_before_relaxing_A": {"symbols": ["O", "O", "O", "O", "O", "O", "O", "O", "O", "O", "O", "O", "Ga", "Ga", "Ga", "Ga", "Ga", "Ga", "Ga", "Ga"], "cell": [[14.736743, 0.0, 0.0], [0.0, 3.039, 0.0], [3.426622, 0.0, 4.690708]], "positions": [[3.293034, 0.0, 1.017884], [10.661405, 1.5195, 1.017884], [13.059038, 0.0, 1.031956], [5.690666, 1.5195, 1.031956], [8.21748, 0.0, 1.243038], [15.585851, 1.5195, 1.243038], [9.945886, 0.0, 3.44767], [2.577514, 1.5195, 3.44767], [5.104328, 0.0, 3.658752], [12.4727, 1.5195, 3.658752], [14.870332, 0.0, 3.672824], [7.50196, 1.5195, 3.672824], [5.031053, 0.0, 0.028144], [12.399424, 1.5195, 0.028144], [13.132313, 0.0, 4.662564], [5.763942, 1.5195, 4.662564], [14.729686, 0.0, 1.805923], [7.361314, 1.5195, 1.805923], [3.43368, 0.0, 2.884785], [10.802051, 1.5195, 2.884785]]}, "structure_after_relaxing_A": {"symbols": ["O", "O", "O", "O", "O", "O", "O", "O", "O", "O", "O", "O", "Ga", "Ga", "Ga", "Ga", "Ga", "Ga", "Ga", "Ga"], "cell": [[14.736743, 0.0, 0.0], [0.0, 3.039, 0.0], [3.426225, 0.0, 4.690446]], "positions": [[3.297421, 0.0, 1.017088], [10.665793, 1.5195, 1.017088], [13.067988, 0.0, 1.028597], [5.699616, 1.5195, 1.028597], [8.21696, 0.0, 1.236685], [15.585331, 1.5195, 1.236685], [9.946008, 0.0, 3.453761], [2.577637, 1.5195, 3.453761], [5.09498, 0.0, 3.661849], [12.463352, 1.5195, 3.661849], [14.865547, 0.0, 3.673358], [7.497175, 1.5195, 3.673358], [5.039426, 0.0, 0.014017], [12.407798, 1.5195, 0.014017], [13.123541, 0.0, 4.676429], [5.75517, 1.5195, 4.676429], [14.726074, 0.0, 1.811683], [7.357702, 1.5195, 1.811683], [3.436894, 0.0, 2.878763], [10.805266, 1.5195, 2.878763]]}}], "superlattice": {"thicknesses_A": {"β-Ga₂O₃": 14.1, "β-In₀.₂₅Ga₁.₇₅O₃": 14.4}, "atoms_held": [1, 4, 7, 10, 13, 16, 19, 22, 25, 28, 31, 34, 37, 40, 43, 46, 49, 52, 55, 58, 61, 64, 67, 70, 73, 76, 79, 82, 85, 88, 91, 94, 97, 100, 103, 106, 109, 112, 115, 118], "structure_before_relaxing_A": {"symbols": ["O", "O", "O", "O", "O", "O", "O", "O", "O", "O", "O", "O", "O", "O", "O", "O", "O", "O", "O", "O", "O", "O", "O", "O", "O", "O", "O", "O", "O", "O", "O", "O", "O", "O", "O", "O", "Ga", "Ga", "Ga", "Ga", "Ga", "Ga", "Ga", "Ga", "Ga", "Ga", "Ga", "Ga", "Ga", "Ga", "Ga", "Ga", "Ga", "Ga", "Ga", "Ga", "Ga", "Ga", "Ga", "Ga", "O", "O", "O", "O", "O", "O", "O", "O", "O", "O", "O", "O", "O", "O", "O", "O", "O", "O", "O", "O", "O", "O", "O", "O", "O", "O", "O", "O", "O", "O", "O", "O", "O", "O", "O", "O", "In", "In", "In", "Ga", "Ga", "Ga", "Ga", "Ga", "Ga", "Ga", "Ga", "Ga", "Ga", "Ga", "Ga", "Ga", "Ga", "Ga", "Ga", "Ga", "Ga", "Ga", "Ga", "Ga"], "cell": [[14.736743, 0.0, 0.0], [0.0, 3.039, 0.0], [5.846488, 0.0, 28.469739]], "positions": [[3.297421, 0.0, 1.017088], [6.723646, 0.0, 5.707534], [10.149871, 0.0, 10.39798], [10.665793, 1.5195, 1.017088], [14.092018, 1.5195, 5.707534], [2.7815, 1.5195, 10.39798], [13.067988, 0.0, 1.028597], [1.75747, 0.0, 5.719043], [5.183695, 0.0, 10.409489], [5.699616, 1.5195, 1.028597], [9.125841, 1.5195, 5.719043], [12.552066, 1.5195, 10.409489], [8.21696, 0.0, 1.236685], [11.643185, 0.0, 5.927131], [15.06941, 0.0, 10.617577], [0.848588, 1.5195, 1.236685], [4.274813, 1.5195, 5.927131], [7.701038, 1.5195, 10.617577], [9.946008, 0.0, 3.453761], [13.372233, 0.0, 8.144207], [16.798458, 0.0, 12.834653], [2.577637, 1.5195, 3.453761], [6.003862, 1.5195, 8.144207], [9.430087, 1.5195, 12.834653], [5.09498, 0.0, 3.661849], [8.521205, 0.0, 8.352295], [11.94743, 0.0, 13.042741], [12.463352, 1.5195, 3.661849], [15.889577, 1.5195, 8.352295], [4.579059, 1.5195, 13.042741], [14.865547, 0.0, 3.673358], [3.555029, 0.0, 8.363804], [6.981254, 0.0, 13.05425], [7.497175, 1.5195, 3.673358], [10.9234, 1.5195, 8.363804], [14.349625, 1.5195, 13.05425], [5.039426, 0.0, 0.014017], [8.465651, 0.0, 4.704463], [11.891876, 0.0, 9.394909], [12.407798, 1.5195, 0.014017], [1.09728, 1.5195, 4.704463], [4.523505, 1.5195, 9.394909], [13.123541, 0.0, 4.676429], [16.549766, 0.0, 9.366875], [5.239248, 0.0, 14.057321], [5.75517, 1.5195, 4.676429], [9.181395, 1.5195, 9.366875], [12.60762, 1.5195, 14.057321], [14.726074, 0.0, 1.811683], [3.415556, 0.0, 6.502129], [6.841781, 0.0, 11.192575], [7.357702, 1.5195, 1.811683], [10.783927, 1.5195, 6.502129], [14.210152, 1.5195, 11.192575], [3.436894, 0.0, 2.878763], [6.863119, 0.0, 7.569209], [10.289344, 0.0, 12.259655], [10.805266, 1.5195, 2.878763], [14.231491, 1.5195, 7.569209], [2.920973, 1.5195, 12.259655], [13.437547, 0.0, 15.149106], [16.872399, 0.0, 19.948573], [5.570508, 0.0, 24.74804], [6.235455, 1.5195, 15.063613], [9.670307, 1.5195, 19.86308], [13.105159, 1.5195, 24.662547], [8.573051, 0.0, 15.13191], [12.007903, 0.0, 19.931377], [15.442755, 0.0, 24.730844], [16.024783, 1.5195, 15.313675], [4.722892, 1.5195, 20.113142], [8.157744, 1.5195, 24.912609], [3.819754, 0.0, 15.327962], [7.254606, 0.0, 20.127429], [10.689458, 0.0, 24.926896], [11.049384, 1.5195, 15.367097], [14.484236, 1.5195, 20.166564], [17.919088, 1.5195, 24.966031], [5.65518, 0.0, 17.494863], [9.090032, 0.0, 22.29433], [12.524884, 0.0, 27.093797], [12.834512, 1.5195, 17.606566], [16.269364, 1.5195, 22.406033], [19.704216, 1.5195, 27.2055], [15.282588, 0.0, 17.878202], [18.71744, 0.0, 22.677669], [7.415549, 0.0, 27.477136], [8.093343, 1.5195, 17.804551], [11.528195, 1.5195, 22.604018], [14.963047, 1.5195, 27.403485], [10.435243, 0.0, 17.823951], [13.870095, 0.0, 22.623418], [17.304947, 0.0, 27.422885], [17.688693, 1.5195, 17.791488], [6.386802, 1.5195, 22.590955], [9.821654, 1.5195, 27.390422], [15.348809, 0.0, 14.07256], [4.046918, 0.0, 18.872027], [7.48177, 0.0, 23.671494], [7.95979, 1.5195, 14.060211], [11.394642, 1.5195, 18.859678], [14.829494, 1.5195, 23.659145], [8.715122, 0.0, 18.844353], [12.149974, 0.0, 23.64382], [15.584826, 0.0, 28.443287], [15.92603, 1.5195, 18.879156], [19.360882, 1.5195, 23.678623], [2.212503, 1.5195, 0.008351], [10.218317, 0.0, 15.962787], [13.653169, 0.0, 20.762254], [17.088021, 0.0, 25.561721], [17.719108, 1.5195, 15.94075], [6.417217, 1.5195, 20.740217], [9.852069, 1.5195, 25.539684], [13.667767, 0.0, 17.0027], [17.102619, 0.0, 21.802167], [5.800728, 0.0, 26.601634], [6.500806, 1.5195, 16.905933], [9.935658, 1.5195, 21.7054], [13.37051, 1.5195, 26.504867]]}, "structure_after_relaxing_A": {"symbols": ["O", "O", "O", "O", "O", "O", "O", "O", "O", "O", "O", "O", "O", "O", "O", "O", "O", "O", "O", "O", "O", "O", "O", "O", "O", "O", "O", "O", "O", "O", "O", "O", "O", "O", "O", "O", "Ga", "Ga", "Ga", "Ga", "Ga", "Ga", "Ga", "Ga", "Ga", "Ga", "Ga", "Ga", "Ga", "Ga", "Ga", "Ga", "Ga", "Ga", "Ga", "Ga", "Ga", "Ga", "Ga", "Ga", "O", "O", "O", "O", "O", "O", "O", "O", "O", "O", "O", "O", "O", "O", "O", "O", "O", "O", "O", "O", "O", "O", "O", "O", "O", "O", "O", "O", "O", "O", "O", "O", "O", "O", "O", "O", "In", "In", "In", "Ga", "Ga", "Ga", "Ga", "Ga", "Ga", "Ga", "Ga", "Ga", "Ga", "Ga", "Ga", "Ga", "Ga", "Ga", "Ga", "Ga", "Ga", "Ga", "Ga", "Ga"], "cell": [[14.736743, 0.0, 0.0], [0.0, 3.039, 0.0], [5.846488, 0.0, 28.469739]], "positions": [[3.299861, 0.0, 0.9826], [6.723646, 0.0, 5.707534], [10.141692, 0.0, 10.396823], [10.652554, 1.5195, 0.993817], [14.092018, 1.5195, 5.707534], [2.793837, 1.5195, 10.363896], [13.05652, 0.0, 1.005836], [1.75747, 0.0, 5.719043], [5.172135, 0.0, 10.42394], [5.715611, 1.5195, 0.996584], [9.125841, 1.5195, 5.719043], [12.530616, 1.5195, 10.397533], [8.216246, 0.0, 1.21232], [11.643185, 0.0, 5.927131], [15.074154, 0.0, 10.633339], [0.846146, 1.5195, 1.228385], [4.274813, 1.5195, 5.927131], [7.69231, 1.5195, 10.611584], [9.939481, 0.0, 3.442727], [13.372233, 0.0, 8.144207], [16.964088, 0.0, 12.773571], [2.577336, 1.5195, 3.44439], [6.003862, 1.5195, 8.144207], [9.419386, 1.5195, 12.835389], [5.084652, 0.0, 3.650653], [8.521205, 0.0, 8.352295], [11.880391, 0.0, 13.099869], [12.451165, 1.5195, 3.657356], [15.889577, 1.5195, 8.352295], [4.674481, 1.5195, 13.054672], [14.859405, 0.0, 3.664838], [3.555029, 0.0, 8.363804], [7.023507, 0.0, 13.05831], [7.49362, 1.5195, 3.664591], [10.9234, 1.5195, 8.363804], [14.220255, 1.5195, 13.01638], [5.054201, 0.0, -0.016746], [8.465651, 0.0, 4.704463], [11.879825, 0.0, 9.378849], [12.393843, 1.5195, -0.01549], [1.09728, 1.5195, 4.704463], [4.526498, 1.5195, 9.373849], [13.120883, 0.0, 4.66281], [16.549766, 0.0, 9.366875], [5.295303, 0.0, 14.086751], [5.747734, 1.5195, 4.660602], [9.181395, 1.5195, 9.366875], [12.503443, 1.5195, 14.12406], [14.717841, 0.0, 1.791568], [3.415556, 0.0, 6.502129], [6.839563, 0.0, 11.201772], [7.364286, 1.5195, 1.79701], [10.783927, 1.5195, 6.502129], [14.184107, 1.5195, 11.162249], [3.426942, 0.0, 2.847172], [6.863119, 0.0, 7.569209], [10.26653, 0.0, 12.255853], [10.797403, 1.5195, 2.855668], [14.231491, 1.5195, 7.569209], [3.067566, 1.5195, 12.19664], [13.433298, 0.0, 15.181008], [16.872399, 0.0, 19.948573], [5.577414, 0.0, 24.74835], [6.249884, 1.5195, 15.091024], [9.670307, 1.5195, 19.86308], [13.092584, 1.5195, 24.697878], [8.583706, 0.0, 15.15362], [12.007903, 0.0, 19.931377], [15.453433, 0.0, 24.715401], [16.011479, 1.5195, 15.330529], [4.722892, 1.5195, 20.113142], [8.182666, 1.5195, 24.923402], [3.824012, 0.0, 15.357749], [7.254606, 0.0, 20.127429], [10.68737, 0.0, 24.914351], [11.048015, 1.5195, 15.378987], [14.484236, 1.5195, 20.166564], [17.926499, 1.5195, 24.971741], [5.665437, 0.0, 17.51251], [9.090032, 0.0, 22.29433], [12.366998, 0.0, 27.159082], [12.836073, 1.5195, 17.615991], [16.269364, 1.5195, 22.406033], [19.708192, 1.5195, 27.202031], [15.292815, 0.0, 17.886938], [18.71744, 0.0, 22.677669], [7.472025, 0.0, 27.426597], [8.109065, 1.5195, 17.808853], [11.528195, 1.5195, 22.604018], [14.872792, 1.5195, 27.395499], [10.44205, 0.0, 17.833968], [13.870095, 0.0, 22.623418], [17.261681, 0.0, 27.420112], [17.688312, 1.5195, 17.798511], [6.386802, 1.5195, 22.590955], [9.939027, 1.5195, 27.425623], [15.327736, 0.0, 14.091895], [4.046918, 0.0, 18.872027], [7.491781, 0.0, 23.685956], [7.973327, 1.5195, 14.08998], [11.394642, 1.5195, 18.859678], [14.827642, 1.5195, 23.678011], [8.718684, 0.0, 18.858394], [12.149974, 0.0, 23.64382], [15.530811, 0.0, 28.419275], [15.932944, 1.5195, 18.893096], [19.360882, 1.5195, 23.678623], [2.311165, 1.5195, -0.060321], [10.223727, 0.0, 15.984452], [13.653169, 0.0, 20.762254], [17.088261, 0.0, 25.553288], [17.709046, 1.5195, 15.951291], [6.417217, 1.5195, 20.740217], [9.87971, 1.5195, 25.566118], [13.67699, 0.0, 17.031151], [17.102619, 0.0, 21.802167], [5.816538, 0.0, 26.605376], [6.509582, 1.5195, 16.932465], [9.935658, 1.5195, 21.7054], [13.23138, 1.5195, 26.568627]]}}, "run_times": ["r²SCAN relaxation of a strained layer in the DFT code, 2 runs (20 atoms): 19 to 43 s each on 16 vCPUs (AMD EPYC).", "r²SCAN bands and permittivity of a strained layer in the DFT code, 2 runs (20 atoms): 186 to 196 s each on 16 vCPUs (AMD EPYC).", "r²SCAN, HSE06, dielectric-dependent hybrid and spin–orbit levels of a strained layer in the DFT code, 2 runs (20 atoms): 56 to 80 s each on 16 vCPUs (AMD EPYC, Intel Xeon).", "r²SCAN relaxation of the superlattice (120 atoms): 120 s on 16 vCPUs (AMD EPYC)."]}